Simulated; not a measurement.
{"formula": "Li2MgNpS4", "space_group": "P2/m", "property": "electric field gradients and quadrupole couplings", "method": {"name": "r²SCAN", "program": "dft", "known_error": "In our tests on 74 crystals, none a known magnet or with a U, 83 quadrupole couplings lay typically 10% from the measured ones, but small ones can be far off, and in four salts with nearly degenerate d orbitals Fe's Mössbauer splittings were mostly 1.6 to 3 times too large."}, "notes": ["The gradients are for atoms at rest. Vzz is the tensor's principal value of largest size. A coupling is the size of eQVzz/h, for the isotope's tabulated quadrupole moment Q (Stone, IAEA, INDC(NDS)-0833, 2021). A site's number counts its element's sites in the structure's order.", "Spin–orbit coupling is left out, which can move the gradients at and beside Np. In our tests it moved some heavy elements' by next to nothing, and Bi's in Bi₂Se₃ by over half.", "The gradients are those of the magnetic state, whose order, uneven filling of the orbitals or slight distortion can give a site a gradient or an asymmetry that the structure's symmetry forbids. Where it makes a site's atoms differ, the largest is given. An NQR line leaves out the hyperfine field of that order, which would split it.", "The remaining notes are on the crystal's structure and ground state.", "A partly filled 5f shell has several states in r²SCAN, and a calculation can end in one that is up to 0.1 eV per atom above the lowest, with another gap and another ranking of the magnetic orders.", "The ground state's moments on neptunium are the spins alone, without the orbital moments that spin–orbit coupling brings. The real moments on neptunium, and their order, may be quite different, or they may vanish.", "r²SCAN puts the filled 5f levels of neptunium too high and the empty ones too low, so the real gap may be much wider than r²SCAN's.", "r²SCAN can choose the wrong magnetic order, or give one to a crystal that really has none."], "caution": "Some of these results are doubtful; see the notes after them.", "structure": {"cell": {"a": 6.502, "b": 3.869, "c": 6.497, "beta": 108.89}, "sites": [["Li", "1a", 0, 0, 0], ["Li", "1e", 0.5, 0.5, 0], ["Mg", "1f", 0, 0.5, 0.5], ["Np", "1g", 0.5, 0, 0.5], ["S", "2m", 0.2404, 0, 0.7394], ["S", "2n", 0.2475, 0.5, 0.2492]], "relaxed_in": "r²SCAN", "starting_structure": "a calculated one from the Alexandria database"}, "values": {"sites": {"Li1": {"Vzz_1e21_V_per_m2": -0.045, "asymmetry": 0.54, "isotope": "7Li", "quadrupole_coupling_size_MHz": 0.043, "highest_NQR_line_MHz": 0.023}, "Li2": {"Vzz_1e21_V_per_m2": 0.011, "asymmetry": 0.19, "isotope": "7Li", "quadrupole_coupling_size_MHz": 0.011, "highest_NQR_line_MHz": 0.005}, "Mg": {"Vzz_1e21_V_per_m2": -0.185, "asymmetry": 0.4, "Vzz_axis": "along b", "isotope": "25Mg", "quadrupole_coupling_size_MHz": 0.889, "highest_NQR_line_MHz": 0.259}, "Np": {"Vzz_1e21_V_per_m2": null}, "S1": {"Vzz_1e21_V_per_m2": 1.33, "asymmetry": 0.64, "isotope": "33S", "quadrupole_coupling_size_MHz": 2.24, "highest_NQR_line_MHz": 1.19}, "S2": {"Vzz_1e21_V_per_m2": 0.57, "asymmetry": 0.31, "isotope": "33S", "quadrupole_coupling_size_MHz": 0.962, "highest_NQR_line_MHz": 0.489}}}, "ground_state": {"method": "r²SCAN", "program": "dft", "energy_above_hull_meV_per_atom": 5, "magnetic_order": "antiferromagnetic"}, "notes_on_the_results": {"notes": ["In 10²¹ V/m², Vzz comes out as −6.67 (asymmetry 0.95) at Np. That isn't given as a value, since the f shell may be partly filled, and this calculation can't be relied on for which of its orbitals are filled.", "Where the asymmetry is near 1, Vzz's sign and axis say little."]}, "run_times": {"this_property": ["r²SCAN single point with electric field gradients (16 atoms, 120 k-points, spin-polarised): 35 s on 16 vCPUs (Intel Xeon)."]}}